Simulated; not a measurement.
{"formula": "LiSiBO4", "space_group": "I-4", "property": "orbital make-up of the electronic states", "method": {"name": "r²SCAN, with Löwdin's projections of the states", "program": "our DFT code", "known_error": "In our tests on 61 crystals, our DFT code and VASP agreed within 0.05 eV on a centre and 1 point on a share nine times in ten, but another choice of orbitals often changes a share by 10 to 60% of itself, and typically moves a centre by 0.1 eV, or by 0.3 for an early metal's d and 0.7 for a metal's p."}, "notes": ["Our DFT code projects the states on free atoms' orbitals, made orthogonal by Löwdin's method, and our own script averages over energy, so counts and shares are approximate.", "A shell's centre is the mean energy of the middle 80% of its filled states, over all its element's atoms, and its marks are the means around their 10% and 90% points. Its count includes its share of the bonds, so a formally empty shell has one too.", "What a shell has below the lowest energy that is counted, as in the 2s bands of N, O and F, is left out, so its count can be short.", "Energies are from the valence-band top, and states are counted down to −12 eV. A shell may have gaps between its marks, so its centre is a mean and needn't be a level. Weight in a distant band can pull a mark far out, and the centre too.", "The shares of the highest filled and the lowest empty state are means over any states that are degenerate with them. Those within 0.3 eV can differ, since a flatter band nearby can outweigh that state.", "The remaining notes are on the crystal's structure and ground state.", "The gap in r²SCAN is typically 20 to 30% too narrow, by our tests."], "caution": "Some of these results are doubtful; see the notes after them.", "structure": {"cell": {"a": 4.391, "c": 6.829}, "sites": [["Li", "2a", 0, 0, 0], ["Si", "2b", 0, 0, 0.5], ["B", "2c", 0, 0.5, 0.25], ["O", "8g", 0.1552, 0.2719, 0.3719]], "relaxed_in": "r²SCAN", "starting_structure": "a calculated one from the Materials Project"}, "values": {"filled_shells": {"Si 3p": {"electrons_per_atom": 0.9, "centre_eV": -4.4, "lower_mark_eV": -6.8, "upper_mark_eV": -1.6}, "B 2p": {"electrons_per_atom": 1.1, "centre_eV": -5.3, "lower_mark_eV": -6.9, "upper_mark_eV": -2.8}, "O 2p": {"electrons_per_atom": 5.1, "centre_eV": -2.57, "lower_mark_eV": -6.6, "upper_mark_eV": -0.3}}, "shares_within_0.3_eV_of_the_valence_band_top_percent": {"O 2p": 97, "Si 3p": 1, "the rest": 2}, "shares_within_0.3_eV_of_the_conduction_band_bottom_percent": {"O 2p": 3, "Si 3p": 1, "the rest": 96}, "shares_of_the_highest_filled_state_percent": {"O 2p": 97, "Si 3p": 1, "the rest": 2}, "shares_of_the_lowest_empty_state_percent": {"O 2p": 2, "the rest": 98}}, "ground_state": {"method": "r²SCAN", "program": "our DFT code", "energy_above_hull_meV_per_atom": 0, "magnetic_order": "none"}, "notes_on_the_results": {"notes": ["The rest of the states lies in shells that aren't named, such as most elements' outer s, or in no orbital, as between the atoms. At the conduction-band bottom it is so large that the named shells are a poor description. Most metals' empty p shells aren't projected on, so their neighbours' counts and shares take in part of that weight."]}, "run_times": {"this_property": ["Our DFT code, r²SCAN single point with density of states (7 atoms, 8×8×8 k-mesh, 16×16×16 k-mesh for the density of states): 11 s on 16 vCPUs (AMD EPYC)."]}}